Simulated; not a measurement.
{"formula": "HfCoIr", "space_group": "Imma", "property": "magnetic moments under pressure", "method": {"name": "r²SCAN, from cells of slightly less and more volume with the shape and atoms relaxed, at 0 K", "program": "dft", "known_error": "In our tests of r²SCAN on three strongly magnetic metals, the net moment's fall with pressure was within 12% of the measured one in two of them, but three times too small in YFe₂, and in 29 crystals whose d ln m/d ln V was 1 or more, another meta-GGA found no magnetic order in half, and typically differed by a factor of two in the rest."}, "notes": ["The values leave out spin–orbit coupling.", "The remaining notes are on the crystal's structure and ground state.", "r²SCAN puts the magnetic metals Cr, Fe and Co too low in energy beside many of their compounds, so one that has been made can seem unstable, most of all where that element is among its competing phases.", "r²SCAN can give a metal moments that are too large, or that the real one lacks, and can choose the wrong order."], "structure": {"cell": {"a": 4.863, "b": 5.328, "c": 7.065}, "sites": [["Hf", "4e", 0, 0.25, 0.6181], ["Co", "4c", 0.25, 0.25, 0.25], ["Ir", "4a", 0, 0, 0]], "relaxed_in": "r²SCAN", "starting_structure": "a calculated one from the Alexandria database"}, "values": {"log_moment_slope_with_log_volume": 1.04, "hydrostatic_bulk_modulus_GPa": 221}, "ground_state": {"method": "r²SCAN", "program": "dft", "energy_above_hull_meV_per_atom": 89, "magnetic_order": "ferromagnetic"}, "notes_on_the_results": {"notes": ["With 2% less and more volume (steps of 0.02 in ln V), and the shape and atoms relaxed, in the same magnetic order, the pressure changes by +4.60 and −4.22 GPa, which is a bulk modulus of 221 GPa. Each 1% of volume changes a by 0.30%, b by 0.36% and c by 0.34%.", "The integral of the spin density's size, which is 0.74 μB per atom, changes by −2.13% when squeezed and by +2.04% when stretched, so d ln m/d ln V is 1.04. The net moment changes by −0.023 and +0.019 μB per formula unit."]}, "run_times": {"this_property": ["r²SCAN relaxation in a fixed cell, 6 runs (6 atoms, 10×10×10 k-mesh, spin-polarised): from 13 s (2 steps) to 73 s (3 steps) on 16 vCPUs, summing to 3.6 min."]}}